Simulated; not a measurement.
{"material": "amorphous SiO₂/largely crystalline HfO₂ with an oxide layer of 50% Al and 50% Dy", "family": "dipole layers between amorphous silica and largely crystalline hafnia", "design": {"dopant": "Al", "codopant": "Dy", "share": 50}, "added_cations_1e14_per_cm2": {"Al": 3.63, "Dy": 3.63}, "method": "Learned potentials made this structure. NEP89 quenched the two films, and PET-MAD relaxed them, and then, with every mass set to 25 u, melted the middle of the stack at 5000 K, held it at 3200 K for 4.5 ps, cooled it to 1400 K in 9 ps and then to 100 K, and relaxed it. r²SCAN in our DFT code at 500 eV (PAW, Γ point, dipole correction) then relaxed it for up to 12 steps, towards 0.12 eV/Å. Atoms tagged 0 stayed where the potentials put them, and those tagged 2 moved as one body. The undoped stacks' and crystalline oxides' values were calculated beforehand in our DFT code, with the same PAW files. A threshold shift is the vacuum step of a blank, which is the same stack with a layer of HfO₂, less this stack's. The learned potential is poor for open 4f shells, so it melted Y in place of Dy, and only the DFT relaxation tells the two apart. There Dy is trivalent, with its 4f electrons held in the core, so their levels are left out of the gap.", "check_against_measurements": "This method missed its check: for six elements, differences between mean shifts were 0.32 V off, where 0.25 was allowed and predicting no change gives 0.44. That supports a large change's direction, and not its size. The other quantities are unchecked. Measured with Al alone, in other stacks: +40 mV for each 10¹⁴/cm² (Suarez-Segovia et al., IEEE Electron Device Letters), and +0.12 V for 0.56 nm of its oxide (Zheng et al., IEEE Transactions on Electron Devices, 2022). Measured with Dy alone, in other stacks: about −0.25 V from a 1 nm cap, of which an unknown share reached the interface (Van Elshocht et al., Journal of Vacuum Science and Technology B 27, 209, 2009).", "limits": "There is no silicon channel, gate metal or fixed charge, and the layer was put at the interface by hand. The potentials have no explicit long-range electrostatics. PET-MAD's energies favour large dipoles more than r²SCAN's do, so it probably exaggerates differences between layers. The slab's free faces can set its gap. The melt's height is fixed by an assumed volume for each oxide, which the added thickness mostly repeats.", "note": "This is one small glass. Its step scatters from glass to glass by 0.6 to 1.2 V, depending on the layer, so only the mean of many is a prediction. A state's shares are as our DFT code divides it among the atoms, and another division would give other shares.", "caution": "Some of these results are doubtful; see the notes after them.", "zero_of_the_shifts": "The blank only adds HfO₂ to HfO₂, which should shift nothing, yet its vacuum step lies 0.26 ± 0.05 V from that of the stack with no layer, for an unknown cause. So the zero of these shifts is unsure by about that much, and those from the blank were mostly more negative than the measured ones. This layer's mean shift is negative from the blank and positive from the stack with no layer, so the calculation doesn't show which way it moves a threshold.", "threshold_shift_of_all_cells_V": {"mean": -0.203, "standard_error": 0.077, "cells": 127, "mean_from_the_stack_with_no_layer": 0.067}, "r2SCAN": {"vacuum_step_hafnia_less_silica_eV": -1.354, "slab_gap_eV": 4.204, "highest_filled_state_shares": {"O": 0.95, "Si": 0.0, "Hf": 0.03, "Dy": 0.01, "Al": 0.02}, "lowest_empty_state_shares": {"O": 0.4, "Si": 0.0, "Hf": 0.6, "Dy": 0.0, "Al": 0.0}, "threshold_shift_V": 0.124, "largest_force_left_eV_per_angstrom": 0.074, "dopants": {"Al": {"effective_coordination_number": 4.2, "oxygen_bond_angstrom": 1.8, "share_of_its_oxygens_on_Si": 0.19, "share_of_its_oxygens_on_Hf": 0.69}, "Dy": {"effective_coordination_number": 4.81, "oxygen_bond_angstrom": 2.239, "share_of_its_oxygens_on_Si": 0.37, "share_of_its_oxygens_on_Hf": 0.53}}, "Si_O_Si_bridges": 45, "oxygens_on_one_Si": 7, "O_O_bonds": 0}, "structure_from_the_learned_potentials": {"cell_angstrom": [10.5, 10.5, 29.0], "elements": "O Si O O Si Si O O O O O Si O Si O Si O O Si O O O O Si Si O Si O Si O Si O O O Si Si O O Si O O O Si O Si O Si Si Si O O O Si Si O O O Si O O O O O O O Si O O O O O O O O O Hf Hf O O O O O O O O Hf O O O O O O O Hf O O O O O O Hf Hf O O O O Hf O Hf Hf O O O Hf Hf O O O O Hf O O O Hf O Hf O O O Hf Hf Hf O Hf O Hf O Hf Hf Hf Hf O O Hf Dy O O O O Dy Al Dy Al O O Al O O Dy O Al O O O", "tags": "10000011001001100010110110111100101010111001000100110000111000100000101021221112222212211222121221111221111112211112122111212222222222111122111111111111111111111111", "positions_angstrom": [[8.487, 9.325, 9.874], [5.124, 1.172, 6.477], [5.323, 3.706, 8.815], [8.865, 1.651, 6.18], [7.66, 2.62, 6.699], [10.136, 1.412, 7.15], [7.405, 1.832, 12.655], [3.665, 0.47, 10.622], [8.237, 4.099, 6.447], [4.528, 6.225, 8.821], [0.496, 0.879, 12.44], [8.641, 9.618, 8.307], [7.549, 8.554, 5.456], [3.596, 0.86, 12.177], [3.055, 2.392, 12.306], [0.167, 6.698, 8.841], [8.772, 8.165, 7.605], [3.753, 8.69, 9.282], [2.835, 9.966, 9.653], [9.89, 0.076, 8.029], [9.884, 4.324, 10.367], [5.047, 0.872, 12.841], [0.75, 8.021, 8.045], [9.457, 5.6, 11.28], [1.179, 9.962, 12.127], [2.434, 0.303, 8.341], [7.292, 8.739, 10.803], [7.956, 5.436, 11.78], [2.382, 3.501, 11.243], [3.34, 4.262, 10.21], [5.025, 7.752, 8.866], [9.002, 6.321, 5.637], [6.008, 1.944, 10.555], [10.246, 2.674, 8.179], [9.331, 1.328, 12.54], [6.013, 2.256, 9.012], [2.641, 10.262, 12.944], [3.163, 4.462, 7.418], [10.232, 2.819, 9.911], [2.021, 4.578, 12.385], [6.469, 10.02, 11.288], [3.552, 1.296, 6.097], [1.809, 5.321, 7.116], [0.462, 8.853, 13.059], [9.44, 5.14, 6.665], [1.423, 5.681, 8.669], [2.34, 0.419, 6.731], [1.137, 5.426, 13.484], [8.935, 7.883, 5.997], [7.305, 10.165, 7.583], [1.544, 9.556, 10.596], [0.835, 4.344, 14.654], [4.047, 4.688, 8.81], [1.264, 8.144, 6.496], [5.156, 1.198, 8.115], [0.493, 4.634, 6.395], [6.228, 7.85, 9.958], [6.317, 1.005, 11.816], [9.331, 1.85, 10.889], [9.471, 5.82, 8.143], [0.996, 1.225, 6.326], [10.416, 8.448, 5.592], [10.313, 5.867, 12.675], [2.024, 6.709, 6.249], [6.22, 2.295, 5.987], [6.49, 9.203, 6.534], [7.465, 2.416, 8.303], [5.609, 8.139, 7.39], [10.083, 6.866, 10.348], [2.268, 9.375, 6.209], [1.304, 2.68, 10.369], [5.518, 10.246, 5.8], [4.627, 5.149, 23.494], [0.467, 1.713, 19.93], [7.112, 10.398, 21.727], [8.586, 3.398, 23.114], [7.121, 8.673, 18.114], [8.779, 7.604, 14.51], [8.548, 5.295, 19.719], [1.862, 3.395, 21.728], [4.629, 8.647, 23.491], [7.109, 3.399, 21.731], [9.834, 3.406, 21.526], [4.63, 1.648, 23.491], [0.581, 4.995, 19.799], [5.997, 5.149, 22.021], [4.587, 10.4, 21.534], [3.382, 5.171, 19.56], [9.419, 2.258, 13.887], [1.862, 6.894, 21.73], [2.187, 1.643, 23.541], [9.882, 1.65, 23.48], [2.988, 4.89, 16.221], [0.748, 5.145, 22.013], [0.678, 0.168, 17.781], [7.441, 8.649, 23.542], [2.186, 5.142, 23.543], [2.887, 8.77, 16.039], [0.603, 8.694, 19.763], [3.094, 2.962, 18.293], [9.822, 3.401, 19.298], [0.751, 8.644, 22.011], [4.583, 6.9, 21.536], [5.861, 5.177, 19.846], [5.802, 8.623, 19.868], [6.244, 3.305, 18.092], [6.98, 2.688, 14.517], [0.704, 3.22, 17.696], [4.585, 10.329, 19.404], [0.752, 1.644, 22.01], [7.442, 1.647, 23.541], [0.3, 8.588, 16.299], [6.184, 0.063, 18.081], [9.928, 0.02, 19.345], [4.664, 3.452, 19.416], [2.187, 8.646, 23.542], [8.776, 10.336, 12.896], [7.111, 6.898, 21.732], [1.864, 10.395, 21.725], [2.071, 4.962, 18.085], [8.63, 6.876, 17.549], [0.89, 6.737, 18.058], [9.88, 5.15, 23.487], [7.282, 5.185, 18.232], [9.882, 8.646, 23.482], [8.588, 6.896, 23.115], [4.582, 3.403, 21.536], [9.834, 6.899, 21.526], [7.44, 5.148, 23.544], [3.332, 3.394, 23.12], [8.588, 10.396, 23.112], [5.999, 1.647, 22.02], [9.837, 10.398, 21.526], [3.334, 10.394, 23.117], [8.548, 1.522, 18.902], [3.513, 6.806, 15.525], [3.325, 8.586, 19.48], [4.513, 6.914, 19.354], [3.334, 6.894, 23.12], [6.0, 8.648, 22.019], [1.926, 8.594, 17.963], [5.382, 1.645, 19.965], [8.65, 8.79, 19.366], [9.842, 6.923, 19.344], [1.398, 10.007, 15.135], [7.837, 4.434, 14.832], [1.991, 1.586, 15.837], [7.896, 7.988, 12.095], [8.032, 9.284, 16.544], [7.21, 6.232, 13.687], [9.157, 8.682, 13.153], [9.768, 3.293, 15.747], [9.17, 8.024, 16.177], [2.115, 6.555, 14.096], [8.775, 3.974, 17.609], [7.097, 1.662, 17.826], [3.308, 6.882, 17.656], [7.638, 1.855, 16.156], [2.986, 3.236, 14.794], [6.042, 6.896, 17.918], [1.934, 1.615, 17.701], [5.1, 3.06, 14.659], [3.089, 0.294, 18.232], [5.221, 6.649, 14.644]]}, "structure_after_r2SCAN": {"cell_angstrom": [10.5, 10.5, 29.0], "elements": "O Si O O Si Si O O O O O Si O Si O Si O O Si O O O O Si Si O Si O Si O Si O O O Si Si O O Si O O O Si O Si O Si Si Si O O O Si Si O O O Si O O O O O O O Si O O O O O O O O O Hf Hf O O O O O O O O Hf O O O O O O O Hf O O O O O O Hf Hf O O O O Hf O Hf Hf O O O Hf Hf O O O O Hf O O O Hf O Hf O O O Hf Hf Hf O Hf O Hf O Hf Hf Hf Hf O O Hf Dy O O O O Dy Al Dy Al O O Al O O Dy O Al O O O", "tags": "10000011001001100010110110111100101010111001000100110000111000100000101021221112222212211222121221111221111112211112122111212222222222111122111111111111111111111111", "positions_angstrom": [[8.498, 9.361, 9.87], [5.124, 1.172, 6.477], [5.323, 3.706, 8.815], [8.865, 1.651, 6.18], [7.66, 2.62, 6.699], [10.136, 1.412, 7.15], [7.549, 1.872, 12.553], [3.768, 0.474, 10.578], [8.237, 4.099, 6.447], [4.528, 6.225, 8.821], [0.617, 0.925, 12.471], [8.641, 9.618, 8.307], [7.549, 8.554, 5.456], [3.711, 0.878, 12.129], [3.194, 2.42, 12.213], [0.167, 6.698, 8.841], [8.772, 8.165, 7.605], [3.753, 8.69, 9.282], [2.888, 9.993, 9.637], [9.89, 0.076, 8.029], [9.964, 4.322, 10.348], [5.135, 0.925, 12.849], [0.75, 8.021, 8.045], [9.502, 5.604, 11.229], [1.269, 10.002, 12.07], [2.434, 0.303, 8.341], [7.299, 8.767, 10.78], [8.007, 5.419, 11.718], [2.432, 3.497, 11.212], [3.349, 4.33, 10.214], [5.025, 7.752, 8.866], [9.002, 6.321, 5.637], [6.032, 1.957, 10.555], [10.246, 2.674, 8.179], [9.434, 1.387, 12.45], [6.013, 2.256, 9.012], [2.737, 10.29, 12.861], [3.163, 4.462, 7.418], [10.305, 2.828, 9.868], [2.092, 4.524, 12.414], [6.504, 10.045, 11.307], [3.552, 1.296, 6.097], [1.809, 5.321, 7.116], [0.543, 8.861, 12.908], [9.44, 5.14, 6.665], [1.423, 5.681, 8.669], [2.34, 0.419, 6.731], [1.275, 5.626, 13.356], [8.935, 7.883, 5.997], [7.305, 10.165, 7.583], [1.577, 9.627, 10.535], [1.034, 4.749, 14.679], [4.047, 4.688, 8.81], [1.264, 8.144, 6.496], [5.156, 1.198, 8.115], [0.493, 4.634, 6.395], [6.23, 7.88, 9.949], [6.399, 1.04, 11.82], [9.441, 1.807, 10.8], [9.471, 5.82, 8.143], [0.996, 1.225, 6.326], [10.416, 8.448, 5.592], [10.412, 5.909, 12.566], [2.024, 6.709, 6.249], [6.22, 2.295, 5.987], [6.49, 9.203, 6.534], [7.465, 2.416, 8.303], [5.609, 8.139, 7.39], [10.07, 6.898, 10.318], [2.268, 9.375, 6.209], [1.376, 2.675, 10.327], [5.518, 10.246, 5.8], [5.096, 5.523, 23.088], [0.936, 2.046, 19.518], [7.58, 10.772, 21.32], [9.055, 3.772, 22.707], [7.516, 9.057, 17.738], [9.014, 7.673, 14.36], [8.985, 5.661, 19.387], [2.33, 3.769, 21.321], [5.098, 9.021, 23.084], [7.577, 3.773, 21.325], [10.302, 3.781, 21.12], [5.098, 2.022, 23.085], [1.022, 5.346, 19.443], [6.465, 5.523, 21.615], [5.055, 10.774, 21.128], [3.829, 5.547, 19.106], [9.57, 2.477, 13.666], [2.33, 7.269, 21.324], [2.656, 2.017, 23.135], [10.35, 2.024, 23.073], [3.365, 5.298, 15.866], [1.216, 5.52, 21.606], [0.898, 0.718, 17.226], [7.91, 9.024, 23.136], [2.655, 5.517, 23.136], [3.118, 9.194, 15.628], [1.041, 9.107, 19.328], [3.523, 3.277, 17.932], [10.254, 3.758, 18.981], [1.22, 9.018, 21.604], [5.051, 7.274, 21.129], [6.299, 5.553, 19.462], [6.226, 9.011, 19.48], [6.625, 3.694, 17.707], [7.318, 2.961, 14.322], [1.127, 3.59, 17.39], [4.947, 10.683, 19.028], [1.22, 2.018, 21.604], [7.91, 2.021, 23.135], [0.636, 8.888, 16.141], [6.51, 0.387, 17.68], [10.332, 0.384, 18.925], [5.084, 3.829, 19.024], [2.656, 9.02, 23.135], [8.887, 10.408, 12.845], [7.579, 7.272, 21.325], [2.332, 10.77, 21.318], [2.457, 5.276, 17.695], [9.063, 7.162, 17.252], [1.358, 7.043, 17.728], [10.348, 5.525, 23.081], [7.72, 5.542, 17.884], [10.35, 9.021, 23.076], [9.056, 7.27, 22.708], [5.05, 3.778, 21.13], [10.303, 7.273, 21.119], [7.908, 5.522, 23.138], [3.801, 3.768, 22.714], [9.056, 10.771, 22.705], [6.467, 2.022, 21.613], [10.306, 10.773, 21.119], [3.802, 10.768, 22.711], [8.898, 1.856, 18.647], [3.719, 7.222, 15.112], [3.766, 8.921, 19.154], [4.96, 7.281, 18.944], [3.802, 7.268, 22.714], [6.468, 9.023, 21.613], [2.395, 8.907, 17.591], [5.862, 2.004, 19.521], [9.071, 9.16, 18.971], [10.282, 7.28, 18.97], [1.503, 10.5, 14.994], [8.174, 4.679, 14.762], [2.38, 2.004, 15.507], [7.981, 8.024, 12.028], [8.454, 9.589, 16.166], [7.383, 6.362, 13.586], [9.28, 8.754, 13.008], [10.09, 3.467, 15.559], [9.555, 8.262, 15.903], [2.339, 6.784, 13.694], [9.169, 4.251, 17.353], [7.415, 2.01, 17.612], [3.771, 7.349, 17.232], [7.957, 2.111, 15.942], [3.344, 3.623, 14.458], [6.491, 7.265, 17.528], [2.29, 2.002, 17.367], [5.46, 3.479, 14.29], [3.338, 0.583, 17.93], [5.415, 7.021, 14.286]]}, "notes_on_the_results": {"known_limit": "Where our DFT code holds a lanthanide's 4f shell in the core, it uses pslibrary's PAW files with an added f projector. That projector was set by agreement with VASP, so a repeat in VASP isn't wholly independent. "}, "run_times": ["melt and quench of 2 cells with the learned potential PET-MAD, 64 runs (164 atoms): 2,225 to 6,183 s each on 4 vCPUs (AMD EPYC, Intel Xeon).", "r²SCAN relaxation in our DFT code, 128 runs (164 atoms): 113 to 864 s each on 16 vCPUs (AMD EPYC, Intel Xeon).", "HSE06 single point in our DFT code, 4 runs (164 atoms): 510 to 821 s each on 16 vCPUs (AMD EPYC, Intel Xeon)."]}